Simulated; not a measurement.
{"formula": "La2NiAu3Al4", "space_group": "P-4m2", "property": "Bader charges", "method": {"name": "r²SCAN, with Bader's analysis of the density", "program": "our DFT code", "known_error": "In our tests on over 100 crystals, our DFT code's and VASP's mean charges of an element differed by 0.01 e in the median, and by about 0.3 e at most, in perchlorates, where our DFT code's match a calculation with all the electrons."}, "notes": ["Sites are numbered by element in the order of the structure's list, and are given only where an element's atoms differ by 0.05 e or more.", "A Bader charge is not an oxidation state: in a salt it's usually smaller, and in an alloy it also counts how the atoms share the space.", "Our own script averages the atoms' charges, and gives any maximum of the density on a bond between two like atoms of a non-metal or metalloid to those atoms.", "Electrons between the atoms, as in an electride, count as an atom's unless the density has a maximum there.", "The values leave out spin–orbit coupling."], "structure": {"cell": {"a": 4.387, "c": 10.441}, "sites": [["La", "2g", 0, 0.5, 0.2439], ["Ni", "1a", 0, 0, 0], ["Au", "1b", 0.5, 0.5, 0], ["Au", "2g", 0, 0.5, 0.6345], ["Al", "1c", 0.5, 0.5, 0.5], ["Al", "1d", 0, 0, 0.5], ["Al", "2g", 0, 0.5, 0.8816]], "relaxed_in": "r²SCAN", "starting_structure": "a calculated one from the Alexandria database"}, "values": {"mean_charges_e": {"La": 1.59, "Ni": -1.19, "Au": -2.68, "Al": 1.51}, "charges_of_unlike_sites_e": {"Au1": -2.24, "Au2": -2.91, "Al1": 1.58, "Al2": 1.57, "Al3": 1.46}, "mean_basin_volumes_Å3": {"La": 22.0, "Ni": 20.7, "Au": 32.8, "Al": 9.4}}, "ground_state": {"method": "r²SCAN", "program": "our DFT code", "energy_above_hull_meV_per_atom": 50, "magnetic_order": "none"}, "repeats": [{"of": "Bader's analysis", "report": ["The program critic2 divided VASP's r²SCAN density of our DFT code's structure among the atoms by Bader's method.", "Bader charges, in e, as each element's mean: La +1.58, Ni −1.19, Au −2.65 and Al +1.49.", "Where an element's atoms differ, their charges by site are: Au1 −2.20, Au2 −2.87, Al1 +1.55, Al2 +1.55 and Al3 +1.43."]}], "run_times": {"this_property": ["Our DFT code, r²SCAN single point with Bader charges (10 atoms, 432 k-points): 51 s on 4 vCPUs (AMD EPYC)."]}}